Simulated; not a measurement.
{"formula": "FeZr6Cl14", "space_group": "Cmce", "property": "lattice thermal conductivity", "of": {"temperature_K": 600}, "method": {"name": "the phonons' Boltzmann equation with three-phonon, four-phonon and isotope scattering, and wave-like tunnelling between branches, on forces from r²SCAN+rVV10", "program": "The DFT code, phono3py 4.13 and FourPhonon 1.3, with our own scripts for the force constants", "known_error": "In our test of r²SCAN near 300 K on 7 crystals with such strongly damped phonons, it was typically a factor of 1.4 from the measured value, and mostly too low."}, "notes": ["The crystal is taken as perfectly ordered, and any mixing of its elements on one kind of site, as in a solid solution, would usually lower the conductivity, and greatly if their masses differ widely.", "The conductivity is a mean over directions, for the perfect lattice as it is at 0 K, whether or not that survives to this temperature.", "The force constants were fitted to the forces in 36 randomly displaced supercells, with Born charges found by perturbation theory with r²SCAN.", "The strongest bonds set the cubic forces' share, which says little of a loosely held atom.", "The carriers' medians are weighted by the heat that each mode carries, and that of the free path needn't be the product of the other two. These medians follow whichever modes still carry the heat, so more scattering can raise them.", "Branches are counted from the lowest at each wavevector.", "The phonons' mesh has 90 wavevectors, and a listed mode's share of the heat is that of all its equivalent wavevectors together. The modes nearest Γ also stand for the longer waves that the mesh misses, so their shares, and those of the lowest frequencies, depend on the mesh. The four-phonon rates are sampled at random, so the lifetime and share of a mode that is scattered mostly that way can be far off.", "Tunnelling between branches is in the conductivity, and is left out of the shares of the heat and of the medians.", "An element's sites are numbered in the order in which the structure lists them.", "Wavevectors q are in the reciprocal axes of the conventional cell.", "The remaining notes are on the crystal's structure and ground state.", "The gap of a halide in r²SCAN+rVV10 is typically 25 to 35% too narrow, by our tests."], "caution": "Some of these results are doubtful; see the notes after them.", "values": {"conductivity_W_per_m_K": 0.82, "conductivity_by_axis_W_per_m_K": {"a": 0.83, "b": 0.71, "c": 0.92}, "isotopically_pure_conductivity_W_per_m_K": 0.82, "conductivity_in_100_nm_grains_W_per_m_K": 0.67, "conductivity_by_axis_within_one_100_nm_grain_W_per_m_K": {"a": 0.69, "b": 0.57, "c": 0.75}, "frequency_below_which_heat_is_carried_in_100_nm_grains_cm-1": {"50%": 28, "90%": 140}, "percent_of_heat_by_the_lowest_three_branches_in_100_nm_grains": 73, "lattice_thermal_diffusivity_mm2_per_s": 0.52, "isochoric_heat_capacity_MJ_per_m3_K": 1.58, "heat_carriers": {"median_free_path_nm": 26, "median_speed_km_per_s": 1.9, "median_lifetime_ps": 12, "percent_of_heat_capacity_that_carries_half_the_heat": 0.45}, "frequency_below_which_heat_is_carried_cm-1": {"50%": 27, "90%": 58}, "percent_of_heat_by_frequency_cm-1": {"0 to 20": 28, "20 to 40": 55, "40 to 60": 8, "60 to 80": 0, "80 to 100": 0, "100 to 120": 0, "120 to 140": 1, "140 to 160": 1, "160 to 180": 3, "over 180": 4}, "percent_of_heat_by_branch": {"1": 32, "2": 26, "3": 20, "4": 5, "5": 2, "6": 1, "7 to 126": 13}, "modes_that_carry_the_most_heat": [{"branch": 3, "at": "q = (0, 0, 1/5)", "equivalent_wavevectors": 2, "frequency_cm-1": 19, "speed_km_per_s": 3.3, "lifetime_ps": 30, "percent_of_heat": 5.5}, {"branch": 1, "at": "q = (1/3, 1/3, 1/5)", "equivalent_wavevectors": 8, "frequency_cm-1": 24, "speed_km_per_s": 2.0, "lifetime_ps": 14, "percent_of_heat": 4.8}, {"branch": 1, "at": "q = (0, 1/3, 1/5)", "equivalent_wavevectors": 4, "frequency_cm-1": 19, "speed_km_per_s": 2.1, "lifetime_ps": 19, "percent_of_heat": 3.9}, {"branch": 3, "at": "q = (1/3, 0, 0)", "equivalent_wavevectors": 2, "frequency_cm-1": 28, "speed_km_per_s": 3.3, "lifetime_ps": 12, "percent_of_heat": 3.5}, {"branch": 2, "at": "q = (1/3, 0, 1/5)", "equivalent_wavevectors": 4, "frequency_cm-1": 20, "speed_km_per_s": 2.2, "lifetime_ps": 16, "percent_of_heat": 3.4}, {"branch": 3, "at": "q = (0, 1/3, 0)", "equivalent_wavevectors": 2, "frequency_cm-1": 29, "speed_km_per_s": 3.1, "lifetime_ps": 12, "percent_of_heat": 3.4}, {"branch": 2, "at": "q = (1/3, 1/3, 1/5)", "equivalent_wavevectors": 8, "frequency_cm-1": 28, "speed_km_per_s": 1.9, "lifetime_ps": 12, "percent_of_heat": 3.3}, {"branch": 1, "at": "q = (1/3, 0, 1/5)", "equivalent_wavevectors": 4, "frequency_cm-1": 19, "speed_km_per_s": 1.9, "lifetime_ps": 19, "percent_of_heat": 3.0}], "heat_capacity_weighted_anharmonic_linewidth_percent_of_frequency": 4.3, "that_linewidth_without_four_phonon_scattering_percent": 2.8, "cubic_forces_at_classical_thermal_displacements_percent_of_harmonic": 24, "four_phonon_percent_of_heat_carrying_phonons_scattering": 17, "tunnelling_percent_of_conductivity": 24}, "structure": {"cell": {"a": 14.314, "b": 12.76, "c": 11.774}, "sites": [["Fe", "4a", 0, 0, 0], ["Zr", "8f", 0, 0.155, 0.1131], ["Zr", "16g", 0.1219, 0.0739, 0.8809], ["Cl", "8d", 0.2536, 0, 0], ["Cl", "8e", 0.25, 0.3401, 0.25], ["Cl", "8f", 0, 0.1571, 0.7398], ["Cl", "16g", 0.1245, 0.0868, 0.2487], ["Cl", "16g", 0.1241, 0.2455, 0.9927]], "relaxed_in": "r²SCAN+rVV10", "starting_structure": "a calculated one from the Materials Project"}, "ground_state": {"method": "r²SCAN+rVV10", "program": "dft", "energy_above_hull_meV_per_atom": 0, "magnetic_order": "none"}, "notes_on_the_results": {"notes": ["The conductivity would be 17% higher without four-phonon scattering, and unchanged in the relaxation-time approximation.", "Our own correction for the longest sound waves, which phono3py's mesh samples poorly, gives 16% of the conductivity.", "The grains' walls are taken to scatter every phonon. The conductivity in grains includes 0.20 W/(m K) of tunnelling, which was calculated again with the walls' scattering added to the modes' widths. The values by axis within one grain include tunnelling.", "Tunnelling isn't calculated again for the mean values without four-phonon scattering and with one isotope of each element, but is held at 0.19 W/(m K).", "By the fitted force constants, the lowest optical mode at Γ is 34 cm⁻¹, with 67% of its kinetic energy on Cl (30% on Cl4 and 13% on Cl2) and 33% on Zr (27% on Zr2); and the lowest mode of the waves that double the cell, at q = (0, 0, 1/2), is 29 cm⁻¹, moving the atoms mostly along a, with 52% of its kinetic energy on Cl (16% on Cl4 and 11% on Cl5) and 45% on Zr (31% on Zr2 and 13% on Zr1). Under 40 cm⁻¹ the fit can be off by tens of cm⁻¹, and can hide a weak instability. A mode can be low because its atoms are heavy, so these shares needn't show which atom is held most loosely.", "At 600 K its phonons are strongly damped. Heat then also shifts their frequencies, which is left out, and can change the value by a third or more.", "A separate calculation of its harmonic spectrum, by frozen waves, found no imaginary mode at its own wavevectors."]}, "run_times": {"this_property": ["Drawing of randomly displaced supercells: 3 s on 4 vCPUs (AMD EPYC).", "r²SCAN+rVV10 single point, 40 runs: from 31 s (168 atoms, 2 k-points) to 4.0 min (210 atoms, 4 k-points) on 16 vCPUs, summing to 72 min.", "r²SCAN DFPT permittivity and Born charges with their ground state (42 atoms, 16 k-points, further k-points of its own for the field's response): 91 s on 16 vCPUs (Intel Xeon).", "phono3py and FourPhonon, phonon Boltzmann transport with three-phonon scattering and randomly sampled four-phonon processes, after a fit of force constants to given forces (42 atoms, 90 three-phonon q-points): 6.1 min on 16 vCPUs (AMD EPYC).", "Together these used 21 vCPU-hours."]}}